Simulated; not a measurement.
{"formula": "SrMn7O12", "space_group": "Im-3", "property": "magnetic ground state among collinear orders", "method": {"name": "r²SCAN+U (U = 1.7 eV on Mn)", "program": "dft", "known_error": "On oxides and halides with a U in our tests, it told rightly whether a magnet has a net moment or is an antiferromagnet in 158 of 184, missed measured ordered moments by 0.3 μB on average, and gave an order to 10 of 11 that really have none. Its competing phases and elements may have used one too. Put on one zero, their energies agreed within 0.13 meV per atom in nine of ten, but about one magnetic run in fifty ended in another state."}, "notes": ["The moments are spins alone, and a site's is that within a sphere whose radius is about 0.4 of its atom's shortest bond.", "A label such as Mn1 counts that element's sites, in the structure's order.", "The polarisation is averaged over about 0.1 eV."], "caution": "Some of these results are doubtful; see the notes after them.", "structure": {"cell": {"a": 7.426}, "sites": [["Sr", "2a", 0, 0, 0], ["Mn", "6b", 0, 0.5, 0.5], ["Mn", "8c", 0.25, 0.25, 0.25], ["O", "24g", 0, 0.1799, 0.3116]], "relaxed_in": "r²SCAN+U (U = 1.7 eV on Mn)", "starting_structure": "a calculated one from the Materials Project"}, "values": {"magnetic_order": "ferromagnetic", "kind_of_order_is_decided_in_this_method": false, "net_moment_μB_per_formula_unit": 27.0, "magnetisation_T": 1.54, "site_moments_μB": {"Mn1": 3.46, "Mn2": 3.36, "O": -0.04}, "spin_polarisation_at_fermi_level_percent": 100, "whole_band_gap_of_the_insulating_spin_eV": 3.8, "list_of_orders": [{"order": "parallel spins", "energy_meV_per_magnetic_atom": 0}, {"order": "spins opposed in 1/3 of the Mn1–Mn2 pairs at 3.22 Å and none of the Mn2–Mn2 pairs at 3.71 Å", "energy_meV_per_magnetic_atom": 23}, {"order": "spins opposed in 1/4 of the Mn1–Mn2 pairs at 3.22 Å and 1/3 of the Mn2–Mn2 pairs at 3.71 Å", "energy_meV_per_magnetic_atom": 66}, {"order": "spins opposed in all of the Mn1–Mn2 pairs at 3.22 Å and none of the Mn2–Mn2 pairs at 3.71 Å", "energy_meV_per_magnetic_atom": 86}]}, "ground_state": {"method": "r²SCAN+U", "program": "dft", "energy_above_hull_meV_per_atom": 0}, "notes_on_the_results": {"notes": ["By their coarse meshes of k-points, the list's energies can be several meV off.", "This is the lowest state found from nine collinear starts. The list's distances and energies, per Mn, are from rougher runs with fewer k-points, on the structure relaxed from parallel spins. With the two compared states relaxed and with the full k-points, the best other state lies 21 meV per Mn higher. The list leaves out further states, from +79 up.", "The Mn ions lie on a symmetry axis and, by a rough count from the net moment, may have their d level partly filled, and no run started from a Jahn–Teller distortion that alternates from ion to ion. So r²SCAN+U could have missed a gap that needs such a distortion, or an order of the orbitals or charges.", "The electrons with a U may settle in several states, and this is the lowest that a search found in this cell.", "The ground state's Fermi level lies about 1.0 eV above a gap of about 0.4 eV, with 3 electrons between them for every 20 atoms. It is a half-metal, with its gap in the minority spin.", "The crystal comes out as a metal with its U, which suits insulators: a U favours moments, and an order of charges or orbitals that would open a gap can be missed."]}}